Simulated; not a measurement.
{"formula": "KLaMnTe3", "space_group": "Cmcm", "property": "orbital make-up of the electronic states", "method": {"name": "r²SCAN+rVV10, with Löwdin's projections of the states", "program": "our DFT code", "known_error": "In our tests on 61 crystals, our DFT code and VASP agreed within 0.05 eV on a centre and 1 point on a share nine times in ten, but another choice of orbitals often changes a share by 10 to 60% of itself, and typically moves a centre by 0.1 eV, or by 0.3 for an early metal's d and 0.7 for a metal's p."}, "notes": ["Our DFT code projects the states on free atoms' orbitals, made orthogonal by Löwdin's method, and our own script averages over energy, so counts and shares are approximate.", "A shell's centre is the mean energy of the middle 80% of its filled states, over all its element's atoms, and its marks are the means around their 10% and 90% points. Its count includes its share of the bonds, so a formally empty shell has one too.", "Energies are from the valence-band top, and states are counted down to −12 eV, or −17 for K 3p, La 5d, Te 5s and Te 5p. A shell may have gaps between its marks, so its centre is a mean and needn't be a level. Weight in a distant band can pull a mark far out, and the centre too.", "The shares of the highest filled and the lowest empty state are means over any states that are degenerate with them. Those within 0.3 eV can differ, since a flatter band nearby can outweigh that state.", "The rest of the states lies in shells that aren't named, such as most elements' outer s, or in no orbital, as between the atoms. Most metals' empty p shells aren't projected on, so their neighbours' counts and shares take in part of that weight.", "The d shell of La is wide enough to take in part of the neighbours' states, so its weight in the filled states can be too high.", "The f shell of La is empty in the free atom, so its count is mixed in from other states, and its weight in the filled states depends much on the projection.", "r²SCAN puts the empty f levels of La too low, so their share of the lowest empty states can be too high.", "These states are calculated without spin–orbit coupling, which would split Te 5p.", "The remaining notes are on the crystal's structure and ground state.", "Without a U, the gap in r²SCAN+rVV10 of a compound with moments on an open d shell can be several times too narrow.", "With spin–orbit coupling a gap in r²SCAN+rVV10 is usually too narrow, so it needn't be nearer the real one than the gap without.", "r²SCAN+rVV10 can choose the wrong magnetic order, or give one to a crystal that really has none."], "caution": "The crystal's structure or ground state is in some doubt; see the notes after the results.", "structure": {"cell": {"a": 4.569, "b": 15.204, "c": 12.228}, "sites": [["K", "4c", 0, 0.2506, 0.25], ["La", "4a", 0, 0, 0], ["Mn", "4c", 0, 0.5353, 0.25], ["Te", "4c", 0, 0.9296, 0.25], ["Te", "8f", 0, 0.3623, 0.5697]], "relaxed_in": "r²SCAN+rVV10", "starting_structure": "a calculated one from the Open Quantum Materials Database"}, "values": {"filled_shells": {"K 3p": {"electrons_per_atom": 6.0, "centre_eV": -13.64, "lower_mark_eV": -13.7, "upper_mark_eV": -13.6}, "La 5d": {"electrons_per_atom": 1.9, "centre_eV": null, "lower_mark_eV": null, "upper_mark_eV": -0.7}, "La 4f": {"electrons_per_atom": 0.2, "centre_eV": -0.83, "lower_mark_eV": -3.3, "upper_mark_eV": -0.2}, "Mn 3d": {"electrons_per_atom": 5.4, "centre_eV": -2.85, "lower_mark_eV": -3.4, "upper_mark_eV": -0.9}, "Te 5s": {"electrons_per_atom": 1.8, "centre_eV": -10.04, "lower_mark_eV": -10.6, "upper_mark_eV": -8.8}, "Te 5p": {"electrons_per_atom": 4.8, "centre_eV": -1.57, "lower_mark_eV": -3.2, "upper_mark_eV": -0.4}}, "shares_within_0.3_eV_of_the_valence_band_top_percent": {"Te 5p": 80, "Mn 3d": 10, "La 4f": 4, "La 5d": 3, "the rest": 3}, "shares_within_0.3_eV_of_the_conduction_band_bottom_percent": {"Mn 3d": 43, "La 5d": 36, "La 4f": 7, "Te 5p": 6, "the rest": 8}, "shares_of_the_highest_filled_state_percent": {"Te 5p": 79, "Mn 3d": 12, "La 4f": 4, "La 5d": 2, "the rest": 2}, "shares_of_the_lowest_empty_state_percent": {"La 5d": 43, "Mn 3d": 41, "La 4f": 6, "Te 5p": 3, "the rest": 7}}, "ground_state": {"method": "r²SCAN+rVV10", "program": "our DFT code", "energy_above_hull_meV_per_atom": 19, "magnetic_order": "antiferromagnetic"}, "notes_on_the_results": {"notes": ["Part of La 5d lies far down, among the s bands, which pull its lower mark down to −8.6 eV, and can pull its centre too, which comes out at −2.32 eV, so neither is given as a value.", "The highest energy at which K 3p holds most of the states is −13.59 eV, and the next band begins 2.70 eV above that.", "The remaining notes are on the crystal's structure and ground state.", "The ground state's band edges weren't searched for again with spin–orbit coupling, so its gap with that may be too wide."]}, "run_times": {"this_property": ["Our DFT code, r²SCAN+rVV10 single point with density of states (24 atoms, 36 k-points, 280-point k-mesh for the density of states, spin-polarised): 13 min on 16 vCPUs (Intel Xeon)."]}}